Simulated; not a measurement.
{"formula": "Fr3RhH6", "space_group": "Fm-3m", "property": "refractive index and optical absorption", "method": {"name": "r²SCAN by independent particles, moved to HSE06's gap, without excitons, local fields, phonons or spin–orbit coupling", "program": "dft", "known_error": "In our tests on 54 crystals with direct gaps over 1.2 eV, it missed the refractive index measured below the gap by 3% on average, while Abbe numbers were about a quarter too high, and absorption near the edge was often only half the measured."}, "notes": ["If this gap lies between the filled and the empty d levels of Rh, excitations within that shell can absorb light far below it.", "The onsets share the error of HSE06's gap. In our tests on 13 compounds of Ru, Rh or Os without moments, to which it gave under 2.3 eV, HSE06's gap was always wider than the measured one, by 0.35 eV on average.", "The remaining notes are on the crystal's structure and ground state.", "Nearly all the compounds of Fr from which the hull is built are copies of like elements' compounds, so a missing competing phase is likelier than usual.", "The gap in r²SCAN is typically 20 to 30% too narrow, by our tests."], "caution": "Some of these results are doubtful; see the notes after them.", "values": {"refractive_index_at_long_wavelengths": 1.93, "electronic_permittivity": 3.73, "refractive_index_at_589_nm": 1.99, "abbe_number": 23, "onset_of_direct_absorption_at_1_per_μm_eV": 4.72, "onset_above_band_gap_eV": 0.49, "onset_of_direct_absorption_at_10_per_μm_eV": 5.11, "direct_absorption_at_589_nm_per_μm": 0, "efficiency_of_an_ideal_solar_cell_0.5_μm_thick_by_direct_absorption_percent": 0.0}, "structure": {"cell": {"a": 9.295}, "sites": [["Fr", "4a", 0, 0, 0], ["Fr", "8c", 0.25, 0.25, 0.25], ["Rh", "4b", 0.5, 0.5, 0.5], ["H", "24e", 0.32, 0, 0]], "relaxed_in": "r²SCAN", "starting_structure": "a guess, made by putting other elements into another crystal's structure, with its cell estimated from like compounds, by learned potentials and a fit to DFT's volumes"}, "ground_state": {"method": "r²SCAN", "program": "dft", "energy_above_hull_meV_per_atom": 0, "magnetic_order": "none"}, "notes_on_the_results": {"notes": ["Every transition is moved up by 1.14 eV, which makes the least direct gap 4.23 eV, as in HSE06. That is also its band gap.", "The transition across r²SCAN's least direct gap, at Γ, is forbidden or nearly so: its Kane energy 2|p|²/m is under 0.01 eV. The first transition at that point whose mean Kane energy is 1 eV or more lies 0.93 eV higher.", "Direct absorption that is under 1 per μm, but can still matter in a thick piece, begins at the least direct gap of 4.23 eV.", "Up to 11 eV, the mean ε₂, smoothed by 0.1 eV, has peaks of 8.8 at 5.5 eV, 3.4 at 8.3 eV and 1.6 at 9.8 eV.", "Spin–orbit coupling, which is left out, narrows the least direct gap by 0.09 eV, and may move the onsets by as much."]}, "run_times": {"this_property": ["HSE06 single point with band energies (10 atoms, 3×3×3 k-mesh, bands at 4 k-points): 17 s on 16 vCPUs (Intel Xeon).", "r²SCAN single point with independent-particle optics, 2 runs (10 atoms, 5×5×5 k-mesh): 16 s (1 k-point for the optics, 24 empty bands) and 78 s (45 empty bands, k·p interpolation between the k-points) on 4 vCPUs (Intel Xeon).", "Together these used 11 vCPU-minutes."]}}